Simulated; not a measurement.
{"formula": "Zr4NiCu", "space_group": "I422", "property": "optical response and colour of a metal", "method": {"name": "r²SCAN", "program": "dft", "known_error": "In our tests on 21 metals, its reflectance near 633 nm missed the measured one by 4 percentage points in the median, but by 19 to 28 in copper, TiN and AuAl₂, and in an earlier test by 38 in VN."}, "notes": ["The spectrum is that of independent particles, without local fields or spin–orbit coupling. The free electrons' damping isn't calculated, but taken as 0.1 eV. The transitions between bands are smeared by 0.1 eV, and their lifetimes, which would smooth peaks and dips, are left out.", "A reflectance is a flat surface's at normal incidence, and the colour is that of its mirror reflection in daylight. They and ε are means over polarisations. The film is free-standing and has that mean ε, and the sunlight is AM1.5G. The sphere is far smaller than the wavelength, and a value for a range is a mean over photon energy.", "The lowest plasmon is taken as the first energy at which ε₁ rises through zero with an ε₂ under 2, or under 5 if that zero is sharp. The strongest peak of energy loss can lie far higher. Over 8 eV ε₁ often grazes zero, so the plasmon can be many eV wide, and another zero could have counted. Its energy hasn't been tested against measurement."], "caution": "The crystal's structure or ground state is in some doubt; see the notes after the results.", "values": {"unscreened_plasma_energy_of_free_electrons_eV": 3.33, "least_unscreened_plasma_energy_over_polarisations_eV": 3.2, "polarisation_of_plasmon_and_onset": "along c", "lowest_plasmon_eV": 8.88, "interband_onset_eV": null, "reflectance_percent": {"450 nm": 57, "550 nm": 59, "633 nm": 66, "650 nm": 68}, "permittivity_at_633_nm": {"ε1": -11, "ε2": 18}, "interband_ε2": {"0.5 eV": 114, "0.75 eV": 83, "1 eV": 71, "1.25 eV": 39, "1.5 eV": 31, "2 eV": 18, "3 eV": 14, "5 eV": 8.1}, "plasmonic_quality_−ε1/ε2_at_633_nm": 0.6, "colour_CIELAB": {"L*": 82, "a*": 3, "b*": 3, "C*": 4}, "sunlight_absorbed_by_an_opaque_piece_percent": 33, "daylight_through_a_10_nm_film_percent": 24, "width_of_hyperbolic_range_eV": 0.0, "absorption_of_a_small_sphere_in_water_um2_per_um3": {"400 to 700 nm": 16, "700 to 1350 nm": 3.6}, "mean_interband_ε2_from_800_to_2500_nm": 64}, "structure": {"cell": {"a": 6.568, "c": 5.185}, "sites": [["Zr", "8j", 0.3388, 0.8388, 0.25], ["Ni", "2a", 0, 0, 0], ["Cu", "2b", 0, 0, 0.5]], "relaxed_in": "r²SCAN", "starting_structure": "a calculated one from the Materials Project"}, "ground_state": {"method": "r²SCAN", "program": "dft", "energy_above_hull_meV_per_atom": 15, "magnetic_order": "none"}, "notes_on_the_results": {"notes": ["The free electrons' plasma energy is 3.33 eV (3.2 across c and 3.6 along c). The plasmon is given for light polarised along c, where the crystal conducts best. That polarisation's ε₁ first rises through zero at 0.67 eV, but with an ε₂ of 78 that is too damped to count as a plasmon. The lowest zero that is sharp, or has little loss, is the plasmon at 8.88 eV.", "For light polarised along c, the ε₂ of the transitions between bands is already over 1 at 0.3 eV, the lowest energy that is looked at, so no onset is given. A clear window, in which it stays under 1 just above the plasmon, is looked for only where the plasmon lies under 5 eV.", "At 633 nm, depending on the polarisation, it reflects 64% across c and 70% along c, a contrast of 6 points.", "The absorption of a small sphere of it in water has no strong, clear peak between 0.5 and 5 eV, but rises to 67 μm² per μm³ by 5 eV. The sphere's plasmon needs ε₁ near −3.5 and a small ε₂.", "From 0.68 eV to 0.87 eV, ε₁ is negative for one polarisation and positive for another. But to count as hyperbolic it has to be larger in size than ε₂ in both, and no such range is 0.05 eV wide. Within that stretch it comes nearest at 0.76 eV, where ε is −23 + 86i across c and 13 + 84i along c.", "The remaining notes are on the crystal's structure and ground state.", "Another structure of this formula, one from Alexandria in space group P4/mcc, lies 8 meV per atom below the crystal."]}, "run_times": {"this_property": ["r²SCAN single point with independent-particle optics (6 atoms, 9×9×9 k-mesh, 103 bands, k·p interpolation between the k-points): 80 s on 4 vCPUs (AMD EPYC)."]}}